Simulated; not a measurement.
{"formula": "Ni3Fe4(PO4)6", "space_group": "P-1", "property": "refractive index and optical absorption", "method": {"name": "r²SCAN+U by independent particles, moved to HSE06's gap, without excitons, local fields, phonons or spin–orbit coupling", "program": "dft", "known_error": "We have no test on magnets, and in our tests on 54 other crystals with direct gaps over 1.2 eV, it missed the refractive index measured below the gap by 3% on average."}, "notes": ["In a magnet one shift for all transitions is crude, and those within an ion's own shell, which colour many such crystals, are missing.", "The onsets share the error of HSE06's gap. In our tests on 44 magnetic insulators of 3d metals, HSE06 missed the measured gap, mostly an edge of absorption, by 0.7 eV on average, and was usually too wide.", "The remaining notes are on the crystal's structure and ground state.", "In our tests on oxides, the gap in r²SCAN with a U missed measured ones by 0.5 eV on average, and was about as often too wide as too narrow.", "r²SCAN+U can choose the wrong magnetic order, or give one to a crystal that really has none."], "structure": {"cell": {"a": 6.327, "b": 7.929, "c": 9.201, "alpha": 104.43, "beta": 108.68, "gamma": 101.24}, "sites": [["Ni", "1a", 0, 0, 0], ["Ni", "2i", 0.2663, 0.8023, 0.2738], ["Fe", "2i", 0.0489, 0.7252, 0.5256], ["Fe", "2i", 0.3902, 0.4521, 0.1202], ["P", "2i", 0.0909, 0.5951, 0.8342], ["P", "2i", 0.2355, 0.1458, 0.7758], ["P", "2i", 0.3974, 0.2254, 0.375], ["O", "2i", 0.022, 0.1907, 0.6692], ["O", "2i", 0.0614, 0.552, 0.6534], ["O", "2i", 0.1177, 0.7876, 0.9246], ["O", "2i", 0.1269, 0.5331, 0.1624], ["O", "2i", 0.2138, 0.9467, 0.7096], ["O", "2i", 0.2347, 0.1939, 0.9508], ["O", "2i", 0.2468, 0.2697, 0.4695], ["O", "2i", 0.2733, 0.0395, 0.2367], ["O", "2i", 0.3066, 0.5338, 0.914], ["O", "2i", 0.3684, 0.7736, 0.5002], ["O", "2i", 0.4541, 0.3695, 0.2982], ["O", "2i", 0.4631, 0.2628, 0.778]], "relaxed_in": "r²SCAN+U (U = 2.4 eV on Ni and 2.5 eV on Fe)", "starting_structure": "a measured one from the Crystallography Open Database"}, "values": {"refractive_index_at_long_wavelengths": 1.85, "electronic_permittivity": 3.41, "refractive_index_at_589_nm": 1.9, "refractive_index_at_589_nm_by_polarisation": {"at 54° from a": 1.87, "at 27° from b": 1.9, "at 27° from c": 1.93}, "birefringence_at_long_wavelengths": 0.05, "birefringence_at_589_nm": 0.059, "abbe_number": 20, "onset_of_direct_absorption_at_1_per_μm_eV": 3.65, "onset_above_band_gap_eV": 0.14, "onset_of_direct_absorption_at_10_per_μm_eV": 3.94, "direct_absorption_at_589_nm_per_μm": 0, "efficiency_of_an_ideal_solar_cell_0.5_μm_thick_by_direct_absorption_percent": 0.8}, "ground_state": {"method": "r²SCAN+U", "program": "dft", "energy_above_hull_meV_per_atom": 0, "magnetic_order": "antiferromagnetic"}, "notes_on_the_results": {"notes": ["Every transition is moved up by 1.08 eV, which makes the least direct gap 3.52 eV, as in HSE06. That is also its band gap, to within 0.02 eV.", "The transition across r²SCAN+U's least direct gap is forbidden or nearly so: its Kane energy 2|p|²/m is under 0.01 eV. No transition at that point up to 3.0 eV higher has a mean Kane energy of 1 eV.", "Some polarisation reaches 1 per μm at 3.62 eV, and at 3.72 eV all of them do, a spread of 0.10 eV. The first polarisation lies at 30° from b and the last at 42° from a, 81° apart.", "Up to 11 eV, the mean ε₂, smoothed, has peaks of 2.0 at 4.2 eV and 2.2 at 5.2 eV."]}, "run_times": {"this_property": ["HSE06 single point with band energies (74 atoms, 8 k-points, bands at 1 k-point, spin-polarised): 2.3 min on 32 vCPUs (AMD EPYC).", "r²SCAN+U single point with independent-particle optics (74 atoms, 48 k-points, 258 empty bands, spin-polarised): 52 min on 32 vCPUs (AMD EPYC).", "r²SCAN+U single point with independent-particle optics (74 atoms, 48 k-points, 1 k-point for the optics, 168 empty bands, spin-polarised): 15 min on 16 vCPUs (AMD EPYC).", "Together these used 33 vCPU-hours."]}}